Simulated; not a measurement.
{"formula": "KCdCl3", "space_group": "Pnma", "property": "electronic permittivity and Born charges", "method": {"name": "HSE06 perturbation theory, with the ions held, on the structure from r²SCAN+rVV10", "program": "dft", "known_error": "In our tests of HSE06 on 19 crystals without moments, the electronic permittivity was typically 2% from the measured one, and at worst 35% too low."}, "notes": ["The indices and the reflectance, at normal incidence, hold well below the gap and above the vibrations, and the polarisability is by Clausius and Mossotti's relation. A single permittivity is a mean over directions, and the single index and the reflectance follow from the mean electronic permittivity. The principal indices are listed lowest first, and the birefringence is their spread.", "Tensors have x along a and y in the plane of a and b, and a Born tensor is that of the atom at its site's listed position, with a row for each direction of the field. An element's sites are numbered in the structure's order.", "The structure's stability wasn't tested in HSE06.", "The remaining notes are on the crystal's structure and ground state.", "The gap of a halide in r²SCAN+rVV10 is typically 25 to 35% too narrow, by our tests."], "values": {"electronic_permittivity": 2.95, "refractive_index": 1.72, "principal_refractive_indices": [1.703, 1.705, 1.745], "birefringence": 0.042, "reflectance_below_the_gap": 0.07, "electronic_polarisability_Å3_per_formula_unit": 11.8, "electronic_permittivity_tensor": [[2.91, 0, 0], [0, 3.05, 0], [0, 0, 2.9]], "born_charges_e": [{"site": "K", "mean": 1.25, "tensor": [[1.29, 0, -0.05], [0, 1.12, 0], [0.08, 0, 1.33]]}, {"site": "Cd", "mean": 2.33, "tensor": [[2.18, 0, 0.2], [0, 2.71, 0], [0.22, 0, 2.12]]}, {"site": "Cl1", "mean": -1.13, "tensor": [[-1.11, 0, -0.18], [0, -0.95, 0], [-0.18, 0, -1.34]]}, {"site": "Cl2", "mean": -1.23, "tensor": [[-1.13, 0, -0.25], [0, -1.57, 0], [-0.21, 0, -0.98]]}, {"site": "Cl3", "mean": -1.22, "tensor": [[-1.23, 0, -0.15], [0, -1.31, 0], [-0.13, 0, -1.13]]}]}, "measured": ["Measured: refractive index 1.7 (powder, at 589 nm, least principal value, grain immersion in white light).", "Measured: refractive index 1.708 (powder, at 589 nm, middle principal value, grain immersion in white light)."], "structure": {"cell": {"a": 8.687, "b": 3.985, "c": 14.473}, "sites": [["K", "4c", 0.0766, 0.25, 0.1771], ["Cd", "4c", 0.3282, 0.25, 0.9441], ["Cl", "4c", 0.2034, 0.25, 0.7873], ["Cl", "4c", 0.3372, 0.25, 0.5104], ["Cl", "4c", 0.4776, 0.25, 0.1043]], "relaxed_in": "r²SCAN+rVV10", "starting_structure": "a calculated one from the Materials Project"}, "ground_state": {"method": "r²SCAN+rVV10", "program": "dft", "energy_above_hull_meV_per_atom": 0, "magnetic_order": "none"}, "run_times": {"this_property": ["HSE06 single point (20 atoms, 6 k-points): 19 s on 16 vCPUs (AMD EPYC).", "HSE06 DFPT permittivity and Born charges with their ground state (20 atoms, 6 k-points, further k-points of its own for the field's response): 63 s on 16 vCPUs (AMD EPYC).", "Together these used 22 vCPU-minutes."]}}